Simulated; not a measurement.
{"formula": "ZrTiSi2Se2", "space_group": "P4mm", "property": "surface energy and work function", "of": {"face": "(0 0 1)", "terminations": ["Se, with Ti at 1.01 Å beneath it as cut", "Se, with Zr at 1.13 Å beneath it as cut"]}, "method": {"name": "r²SCAN on a slab", "program": "dft", "known_error": "In our r²SCAN tests, work functions were 0.2 eV too low on average and up to 0.7 (37 faces of 16 crystals), and five elements' mean surface energies within 21% of measurement; compounds' are untested."}, "notes": ["The surface stress is rough: in our test on one face of a metal, it went from 0.8 to 1.9 N/m with the mesh and the thickness.", "Layers, chains or molecules can stay where the learned potential left them, with forces under the limit, so the outer atoms' moves are unsure.", "The cut breaks only long contacts, 8.1 Ti–Se (3.50 Å) per nm², for the two new faces together.", "The slab's two sides differ, so its energy and stress are their means, and any pair of numbers is in the order of the terminations.", "The slab is bare and stoichiometric. A learned potential (PET-OMat) chose its cut and starting positions, from which r²SCAN relaxed it, with its middle held. A reconstruction may have been missed, and no other thickness was tried."], "caution": "Some of these results are doubtful; see the notes after them.", "values": {"mean_surface_energy_J_per_m2": 0.11, "work_function_eV": [5.12, 4.88], "mean_tensile_surface_stress_averaged_over_directions_N_per_m": 1.2, "outer_atoms_move_out_from_slab_middle_A": [{"Se": 0.04}, {"Se": 0.06}]}, "structure": {"cell": {"a": 3.509, "c": 8.828}, "sites": [["Zr", "1a", 0, 0, 0], ["Ti", "1b", 0.5, 0.5, 0.5248], ["Si", "2c", 0.5, 0, 0.7525], ["Se", "1a", 0, 0, 0.4101], ["Se", "1b", 0.5, 0.5, 0.1283]], "relaxed_in": "r²SCAN", "starting_structure": "a calculated one from the Open Quantum Materials Database", "slab": {"atoms": 12, "thickness_A": 17.7, "surface_cell": {"a": 3.51, "b": 3.51, "gamma": 90.0}}}, "ground_state": {"method": "r²SCAN", "program": "dft", "energy_above_hull_meV_per_atom": 13, "magnetic_order": "none"}, "notes_on_the_results": {"notes": ["The surface energy is so low that long-range dispersion forces, which r²SCAN lacks, may add much to it."]}, "run_times": {"this_property": ["The learned potential PET-OMat, first guess at the structure, which DFT may not use (6 atoms): 8 s on 4 vCPUs (AMD EPYC).", "The learned potential PET-OMat, screening and relaxations of candidate slabs (at most 112 atoms, 12 faces): 2.5 min on 16 vCPUs (AMD EPYC).", "r²SCAN relaxation in a fixed cell (12 atoms, 121 k-points, cell with vacuum, 5 steps): 8 s on 16 vCPUs (AMD EPYC).", "r²SCAN single point, 2 runs: 43 s (6 atoms, 2,048 k-points) and 54 s (12 atoms, 256 k-points, cell with vacuum) on 4 vCPUs (Intel Xeon).", "Together these used 49 vCPU-minutes."]}}